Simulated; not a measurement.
{"formula": "Y3AgC", "space_group": "Pnma", "property": "magnetic ground state among collinear orders", "method": {"name": "r²SCAN", "program": "dft", "known_error": "On metals with no moment on V to Ni or in an f shell in our tests, it told rightly whether a magnet has a net moment or is an antiferromagnet in 4 of 7, gave moments to 7 of 18 that have no magnetic order, and made weak magnets' moments several times too large. Its competing phases and elements may have used any of our builds. Put on one zero, their energies agreed within 0.13 meV per atom in nine of ten, but about one magnetic run in fifty ended in another state."}, "notes": ["The moments are spins alone, and a site's is that within a sphere whose radius is about 0.4 of its atom's shortest bond.", "A label such as Y1 counts that element's sites, in the structure's order.", "The polarisation is averaged over about 0.1 eV.", "r²SCAN can give a metal moments that are too large, or that the real one lacks, and can choose the wrong order."], "caution": "Some of these results are doubtful; see the notes after them.", "values": {"magnetic_order": "ferromagnetic", "kind_of_order_is_decided_in_this_method": false, "net_moment_μB_per_formula_unit": 1.01, "magnetisation_T": 0.1, "site_moments_μB": {"Y1": 0.11, "Y2": 0.07, "Y3": 0.06, "C": -0.05}, "spin_polarisation_at_fermi_level_percent": 16, "list_of_orders": [{"order": "parallel spins", "energy_meV_per_magnetic_atom": 0}, {"order": "no moments", "energy_meV_per_magnetic_atom": 35}]}, "structure": {"cell": {"a": 9.033, "b": 3.681, "c": 14.052}, "sites": [["Y", "4c", 0.0031, 0.25, 0.1015], ["Y", "4c", 0.1849, 0.25, 0.5261], ["Y", "4c", 0.3014, 0.25, 0.8095], ["Ag", "4c", 0.4148, 0.25, 0.1848], ["C", "4c", 0.1643, 0.25, 0.9564]], "relaxed_in": "r²SCAN", "starting_structure": "a calculated one from the Alexandria database"}, "ground_state": {"method": "r²SCAN", "program": "dft", "energy_above_hull_meV_per_atom": 29}, "notes_on_the_results": {"notes": ["A rougher run with slight opposed spins ended close enough in energy to parallel spins that those may not be the lowest, so the kind of order isn't decided.", "By their coarse meshes of k-points, the list's energies can be several meV off.", "This is the lowest state found from seven collinear starts. The list's distances and energies, per Y, are from rougher runs with fewer k-points, on the structure relaxed from parallel spins. With the two compared states relaxed and with the full k-points, the best other state lies 27 meV per Y higher. Most of the moment lies outside the spheres of the atoms that count as magnetic, so these energies aren't couplings between those atoms' spins. One rougher run, whose opposed spins are slight within the atomic spheres, ended 10.5 meV per Y above parallel spins, and isn't counted among the other states. So parallel spins may lead by less or not at all."]}}